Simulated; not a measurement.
{"series": "Ga in conducting nitrides, on a non-metal's site", "what_changes": "the host", "about": "These values are gathered from the members' own records, and the series may have further members that aren't given here. A pair of members is compared in the methods that have both. The methods disagree on it if two put it in opposite orders, each by more than any stated margin, and it's otherwise too close to tell if one is within that margin. Signs are counted likewise. A percentage is null where the mean size is within the margin. Agreement between methods doesn't show that they're right.", "quantities": [{"quantity": "the solution energy from the guest's element, with the replaced atom going to its own pure element, in eV", "methods_and_checks": ["Calculated in the DFT code at 0 K, at r²SCAN's structures, which began from a learned potential's search. The other methods are single points. These solution energies haven't been checked against measurements."], "members": [{"member": "TiN (N site)", "r²SCAN": 7.65, "PBEsol": 7.33, "RPBE": 6.66, "optB86b-vdW": 7.34}, {"member": "Ti₂AlN (N site)", "r²SCAN": 7.18, "PBEsol": 7.09, "RPBE": 6.32, "optB86b-vdW": 7.02}, {"member": "Ti₂N (N site)", "r²SCAN": 6.77, "PBEsol": 6.96, "RPBE": 6.05, "optB86b-vdW": 6.89}, {"member": "ordered TiAlN₂ (N site)", "r²SCAN": 9.81, "PBEsol": 9.31, "RPBE": 8.59, "optB86b-vdW": 9.38}, {"member": "ordered Ti₂CN (C site)", "r²SCAN": 5.27, "PBEsol": 4.72, "RPBE": 4.89, "optB86b-vdW": 4.83}, {"member": "ordered Ti₂CN (N site)", "r²SCAN": 6.89, "PBEsol": 6.55, "RPBE": 5.95, "optB86b-vdW": 6.59}, {"member": "V₂N (N site)", "r²SCAN": 6.71, "PBEsol": 7.05, "RPBE": 6.08, "optB86b-vdW": 6.84}, {"member": "hexagonal VN (N site)", "r²SCAN": 9.09, "PBEsol": 8.91, "RPBE": 8.01, "optB86b-vdW": 8.79}, {"member": "ZrN (N site)", "r²SCAN": 6.57, "PBEsol": 6.62, "RPBE": 5.9, "optB86b-vdW": 6.61}, {"member": "Nb₂N (N site)", "r²SCAN": 5.85, "PBEsol": 6.18, "RPBE": 5.34, "optB86b-vdW": 6.08}, {"member": "Nb₄N₃ (N site)", "r²SCAN": 6.37, "PBEsol": 6.49, "RPBE": 5.73, "optB86b-vdW": 6.41}, {"member": "hexagonal NbN (N site)", "r²SCAN": 7.93, "PBEsol": 7.68, "RPBE": 7.03, "optB86b-vdW": 7.71}, {"member": "orthorhombic MoN (N site)", "note": "Its own record lists a doubt.", "r²SCAN": 5.64, "PBEsol": 5.32, "RPBE": 4.7, "optB86b-vdW": 5.35}, {"member": "tetragonal Mo₂N (N site)", "note": "Its own record lists a doubt.", "r²SCAN": 4.87, "PBEsol": 5.12, "RPBE": 4.25, "optB86b-vdW": 5.02}, {"member": "HfN (N site)", "r²SCAN": 6.82, "PBEsol": 6.91, "RPBE": 6.09, "optB86b-vdW": 6.88}, {"member": "Ta₂N (N site)", "r²SCAN": 6.45, "PBEsol": 6.67, "RPBE": 5.85, "optB86b-vdW": 6.57}, {"member": "Ta₄N₅ (N site)", "r²SCAN": 4.83, "PBEsol": 4.73, "RPBE": 4.36, "optB86b-vdW": 4.79}, {"member": "Ta₅N₆ (N site)", "note": "Its own record lists a doubt.", "r²SCAN": 4.55, "PBEsol": 4.54, "RPBE": 4.1, "optB86b-vdW": 4.54}, {"member": "ordered Ta₄N₃ (N site)", "note": "Its own record lists a doubt.", "r²SCAN": 6.53, "PBEsol": 6.7, "RPBE": 5.86, "optB86b-vdW": 6.58}, {"member": "ordered TiTaN₂ (N site)", "r²SCAN": 6.8, "PBEsol": 7.07, "RPBE": 6.16, "optB86b-vdW": 6.96}, {"member": "ε-TaN (N site)", "note": "Its own record lists a doubt.", "r²SCAN": 7.92, "PBEsol": 7.82, "RPBE": 7.09, "optB86b-vdW": 7.79}, {"member": "θ-TaN (N site)", "note": "Its own record lists a doubt.", "r²SCAN": 8.61, "PBEsol": 8.43, "RPBE": 7.64, "optB86b-vdW": 8.41}, {"member": "NbO-type WN (N site)", "r²SCAN": 3.59, "PBEsol": 3.59, "RPBE": 3.21, "optB86b-vdW": 3.72}, {"member": "tetragonal W₂N (N site)", "note": "Its own record lists a doubt.", "r²SCAN": 5.92, "PBEsol": 5.87, "RPBE": 5.05, "optB86b-vdW": 5.83}], "agreement": {"margin": 0.05, "all methods": {"on_each_member's_sign": {"agree": 24, "disagree": 0}, "on_each_pair's_order": {"agree": 252, "disagree": 13, "too_close_to_tell": 11}}, "PBEsol against r²SCAN": {"on_each_member's_sign": {"agree": 24, "disagree": 0}, "on_each_pair's_order": {"agree": 253, "disagree": 11, "too_close_to_tell": 12}, "mean_difference": -0.04, "mean_absolute_difference_as_percent_of_the_mean_size": 3.2, "mean_absolute_difference_in_changes_between_members_as_percent_of_their_mean_size": 17.9}, "RPBE against r²SCAN": {"on_each_member's_sign": {"agree": 24, "disagree": 0}, "on_each_pair's_order": {"agree": 259, "disagree": 6, "too_close_to_tell": 11}, "mean_difference": -0.738, "mean_absolute_difference_as_percent_of_the_mean_size": 11.2, "mean_absolute_difference_in_changes_between_members_as_percent_of_their_mean_size": 15.7}, "optB86b-vdW against r²SCAN": {"on_each_member's_sign": {"agree": 24, "disagree": 0}, "on_each_pair's_order": {"agree": 256, "disagree": 6, "too_close_to_tell": 14}, "mean_difference": -0.0704, "mean_absolute_difference_as_percent_of_the_mean_size": 2.6, "mean_absolute_difference_in_changes_between_members_as_percent_of_their_mean_size": 14.1}}}, {"quantity": "the migration barrier of the guest and a vacancy as a pair, along the easiest direction, in eV", "methods_and_checks": ["Calculated in the DFT code at 0 K, at r²SCAN's structures, which began from a learned potential's search. The other methods are single points. In compounds, activation energies were on average 51% off the measured ones, and 9 of 10 were too high. That misses our mark for the values."], "members": [{"member": "TiN (N site)", "r²SCAN": 3.06, "PBEsol": 2.83, "RPBE": 2.61, "optB86b-vdW": 2.89}, {"member": "ordered TiAlN₂ (N site)", "r²SCAN": 3.95, "PBEsol": 3.38, "RPBE": 3.37, "optB86b-vdW": 3.54}, {"member": "hexagonal VN (N site)", "note": "A host atom's hop limits the path, and atoms can take wrong sites well under its top. Cycles with two host atoms on wrong sites weren't tried, so the barrier is an upper bound. Its own record lists a doubt.", "r²SCAN": 3.39, "PBEsol": 3.16, "RPBE": 3.05, "optB86b-vdW": 3.15}, {"member": "ZrN (N site)", "r²SCAN": 3.32, "PBEsol": 3.21, "RPBE": 2.98, "optB86b-vdW": 3.25}, {"member": "hexagonal NbN (N site)", "r²SCAN": 3.5, "PBEsol": 3.14, "RPBE": 3.04, "optB86b-vdW": 3.17}, {"member": "HfN (N site)", "r²SCAN": 3.43, "PBEsol": 3.55, "RPBE": 3.26, "optB86b-vdW": 3.47}, {"member": "ordered TiTaN₂ (N site)", "r²SCAN": 2.72, "PBEsol": 2.83, "RPBE": 2.51, "optB86b-vdW": 2.76}, {"member": "θ-TaN (N site)", "note": "Its own record lists a doubt.", "r²SCAN": 4.27, "PBEsol": 3.79, "RPBE": 3.76, "optB86b-vdW": 3.82}], "agreement": {"margin": 0.05, "all methods": {"on_each_member's_sign": {"agree": 8, "disagree": 0}, "on_each_pair's_order": {"agree": 21, "disagree": 4, "too_close_to_tell": 3}}, "PBEsol against r²SCAN": {"on_each_member's_sign": {"agree": 8, "disagree": 0}, "on_each_pair's_order": {"agree": 21, "disagree": 3, "too_close_to_tell": 4}, "mean_difference": -0.219, "mean_absolute_difference_as_percent_of_the_mean_size": 8.0, "mean_absolute_difference_in_changes_between_members_as_percent_of_their_mean_size": 53.7}, "RPBE against r²SCAN": {"on_each_member's_sign": {"agree": 8, "disagree": 0}, "on_each_pair's_order": {"agree": 25, "disagree": 1, "too_close_to_tell": 2}, "mean_difference": -0.383, "mean_absolute_difference_as_percent_of_the_mean_size": 11.1, "mean_absolute_difference_in_changes_between_members_as_percent_of_their_mean_size": 30.5}, "optB86b-vdW against r²SCAN": {"on_each_member's_sign": {"agree": 8, "disagree": 0}, "on_each_pair's_order": {"agree": 23, "disagree": 3, "too_close_to_tell": 2}, "mean_difference": -0.199, "mean_absolute_difference_as_percent_of_the_mean_size": 6.3, "mean_absolute_difference_in_changes_between_members_as_percent_of_their_mean_size": 41.1}}}, {"quantity": "the activation energy at a fixed concentration of vacancies, in eV", "methods_and_checks": ["Calculated in the DFT code at 0 K, at r²SCAN's structures, which began from a learned potential's search. The other methods are single points. In compounds, activation energies were on average 51% off the measured ones, and 9 of 10 were too high. That misses our mark for the values."], "members": [{"member": "TiN (N site)", "r²SCAN": 2.94, "PBEsol": 2.77, "RPBE": 2.52, "optB86b-vdW": 2.83}, {"member": "ordered TiAlN₂ (N site)", "r²SCAN": 2.85, "PBEsol": 2.61, "RPBE": 2.43, "optB86b-vdW": 2.65}, {"member": "hexagonal VN (N site)", "note": "A host atom's hop limits the path, and atoms can take wrong sites well under its top. Cycles with two host atoms on wrong sites weren't tried, so the barrier is an upper bound. Its own record lists a doubt.", "r²SCAN": 2.83, "PBEsol": 2.72, "RPBE": 2.56, "optB86b-vdW": 2.69}, {"member": "ZrN (N site)", "r²SCAN": 3.15, "PBEsol": 3.03, "RPBE": 2.81, "optB86b-vdW": 3.06}, {"member": "hexagonal NbN (N site)", "r²SCAN": 2.96, "PBEsol": 2.65, "RPBE": 2.56, "optB86b-vdW": 2.68}, {"member": "HfN (N site)", "r²SCAN": 3.22, "PBEsol": 3.31, "RPBE": 3.05, "optB86b-vdW": 3.23}, {"member": "ordered TiTaN₂ (N site)", "r²SCAN": 2.39, "PBEsol": 2.06, "RPBE": 2.0, "optB86b-vdW": 2.11}, {"member": "θ-TaN (N site)", "note": "Its own record lists a doubt.", "r²SCAN": 3.39, "PBEsol": 3.02, "RPBE": 2.98, "optB86b-vdW": 3.04}], "agreement": {"margin": 0.05, "all methods": {"on_each_member's_sign": {"agree": 8, "disagree": 0}, "on_each_pair's_order": {"agree": 21, "disagree": 2, "too_close_to_tell": 5}}, "PBEsol against r²SCAN": {"on_each_member's_sign": {"agree": 8, "disagree": 0}, "on_each_pair's_order": {"agree": 21, "disagree": 2, "too_close_to_tell": 5}, "mean_difference": -0.195, "mean_absolute_difference_as_percent_of_the_mean_size": 7.3, "mean_absolute_difference_in_changes_between_members_as_percent_of_their_mean_size": 50.3}, "RPBE against r²SCAN": {"on_each_member's_sign": {"agree": 8, "disagree": 0}, "on_each_pair's_order": {"agree": 23, "disagree": 1, "too_close_to_tell": 4}, "mean_difference": -0.353, "mean_absolute_difference_as_percent_of_the_mean_size": 11.9, "mean_absolute_difference_in_changes_between_members_as_percent_of_their_mean_size": 27.6}, "optB86b-vdW against r²SCAN": {"on_each_member's_sign": {"agree": 8, "disagree": 0}, "on_each_pair's_order": {"agree": 22, "disagree": 1, "too_close_to_tell": 5}, "mean_difference": -0.18, "mean_absolute_difference_as_percent_of_the_mean_size": 6.2, "mean_absolute_difference_in_changes_between_members_as_percent_of_their_mean_size": 40.9}}}, {"quantity": "the binding energy of the lowest pair of the guest and a vacancy, positive where they attract, in eV", "methods_and_checks": ["Calculated in the DFT code at 0 K, at r²SCAN's structures, which began from a learned potential's search. The other methods are single points. In compounds, activation energies were on average 51% off the measured ones, and 9 of 10 were too high. That misses our mark for the values."], "members": [{"member": "TiN (N site)", "r²SCAN": 0.12, "PBEsol": 0.06, "RPBE": 0.09, "optB86b-vdW": 0.06}, {"member": "ordered TiAlN₂ (N site)", "r²SCAN": 1.11, "PBEsol": 0.78, "RPBE": 0.94, "optB86b-vdW": 0.89}, {"member": "hexagonal VN (N site)", "note": "A host atom's hop limits the path, and atoms can take wrong sites well under its top. Cycles with two host atoms on wrong sites weren't tried, so the barrier is an upper bound. Its own record lists a doubt.", "r²SCAN": 0.56, "PBEsol": 0.45, "RPBE": 0.5, "optB86b-vdW": 0.46}, {"member": "ZrN (N site)", "r²SCAN": 0.18, "PBEsol": 0.18, "RPBE": 0.16, "optB86b-vdW": 0.19}, {"member": "hexagonal NbN (N site)", "r²SCAN": 0.54, "PBEsol": 0.49, "RPBE": 0.49, "optB86b-vdW": 0.49}, {"member": "HfN (N site)", "r²SCAN": 0.22, "PBEsol": 0.24, "RPBE": 0.21, "optB86b-vdW": 0.24}, {"member": "ordered TiTaN₂ (N site)", "r²SCAN": 0.33, "PBEsol": 0.77, "RPBE": 0.51, "optB86b-vdW": 0.65}, {"member": "θ-TaN (N site)", "note": "Its own record lists a doubt.", "r²SCAN": 0.88, "PBEsol": 0.77, "RPBE": 0.78, "optB86b-vdW": 0.78}], "agreement": {"margin": 0.05, "all methods": {"on_each_member's_sign": {"agree": 8, "disagree": 0}, "on_each_pair's_order": {"agree": 21, "disagree": 2, "too_close_to_tell": 5}}, "PBEsol against r²SCAN": {"on_each_member's_sign": {"agree": 8, "disagree": 0}, "on_each_pair's_order": {"agree": 21, "disagree": 2, "too_close_to_tell": 5}, "mean_difference": -0.025, "mean_absolute_difference_as_percent_of_the_mean_size": 28.4, "mean_absolute_difference_in_changes_between_members_as_percent_of_their_mean_size": 54.7}, "RPBE against r²SCAN": {"on_each_member's_sign": {"agree": 8, "disagree": 0}, "on_each_pair's_order": {"agree": 24, "disagree": 0, "too_close_to_tell": 4}, "mean_difference": -0.0325, "mean_absolute_difference_as_percent_of_the_mean_size": 15.7, "mean_absolute_difference_in_changes_between_members_as_percent_of_their_mean_size": 26.1}, "optB86b-vdW against r²SCAN": {"on_each_member's_sign": {"agree": 8, "disagree": 0}, "on_each_pair's_order": {"agree": 24, "disagree": 2, "too_close_to_tell": 2}, "mean_difference": -0.0225, "mean_absolute_difference_as_percent_of_the_mean_size": 22.3, "mean_absolute_difference_in_changes_between_members_as_percent_of_their_mean_size": 40.5}}}]}